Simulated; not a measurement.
{"material": "amorphous Si₅₀K₃₀P₁₅Na₅ oxide", "nominal_atomic_percent": {"K": 11.76, "Na": 1.96, "O": 60.78, "P": 5.88, "Si": 19.61}, "how_its_cells_were_made": "The learned potential PET-MAD-S 1.6 cooled 6 melts of about 102 atoms (starting temperature 3800 to 4200 K) at 83 to 93 K/ps, with its pressure corrected to DFT's, to 45% of their starting temperature, and then to 300 K in a few ps. VASP, in r²SCAN+rVV10 without spin, then relaxed each glass's atoms and volume at 0 K. Springs kept the hot anions from pairing. So fast a quench leaves more disorder than a real glass has, and the composition may really crystallise or unmix.", "cell": "Number 1 of 6. One cell's values scatter about the glass's.", "atoms_in_the_cell": {"K": 12, "Na": 2, "O": 62, "P": 6, "Si": 20}, "structure": {"method": "A learned potential's quench, last relaxed in r²SCAN+rVV10 by our DFT code.", "cubic_cell_side_angstrom": 11.848, "positions_angstrom": {"K": [[2.9, 11.84, 11.27], [7.95, 1.4, 6.71], [5.14, 9.38, 10.71], [11.18, 2.96, 8.92], [3.12, 6.95, 11.61], [9.22, 11.83, 9.4], [7.96, 11.29, 1.92], [11.16, 6.58, 5.63], [8.51, 7.09, 3.07], [11.51, 9.55, 2.22], [3.31, 7.0, 7.94], [0.15, 1.0, 5.05]], "Na": [[5.2, 3.55, 9.07], [6.5, 6.83, 8.54]], "O": [[5.41, 5.26, 7.58], [1.09, 7.46, 9.51], [0.87, 5.87, 7.61], [2.17, 6.73, 3.8], [4.48, 10.3, 3.04], [5.26, 4.7, 0.55], [6.61, 9.09, 6.0], [5.98, 3.37, 2.7], [2.51, 11.08, 4.36], [11.53, 5.36, 9.81], [4.07, 5.94, 5.41], [6.62, 9.04, 2.82], [8.98, 4.06, 2.08], [4.94, 1.93, 10.83], [0.8, 4.72, 3.36], [11.63, 8.97, 11.23], [9.42, 3.33, 11.39], [8.1, 2.75, 4.17], [5.85, 11.78, 0.34], [4.11, 9.92, 6.14], [8.35, 8.05, 7.68], [1.53, 6.13, 1.41], [0.46, 9.99, 8.92], [4.57, 7.88, 3.73], [4.08, 3.42, 6.31], [11.35, 9.78, 6.46], [9.95, 5.78, 0.35], [4.26, 5.37, 2.84], [5.38, 6.35, 10.38], [10.76, 7.25, 8.29], [10.33, 11.0, 4.25], [10.74, 2.92, 3.62], [5.24, 8.65, 8.23], [2.42, 9.37, 10.69], [3.27, 0.51, 2.34], [11.42, 3.71, 1.18], [3.69, 0.71, 6.16], [6.39, 0.13, 9.75], [3.55, 3.07, 1.73], [9.25, 8.65, 5.23], [11.65, 7.04, 3.1], [7.4, 6.28, 0.32], [9.54, 9.24, 9.7], [11.36, 0.34, 7.65], [3.17, 2.31, 4.25], [9.23, 8.24, 0.25], [8.73, 6.78, 9.95], [2.11, 10.17, 2.03], [7.42, 1.73, 11.37], [6.21, 4.43, 5.11], [9.78, 10.83, 0.03], [7.04, 4.23, 10.53], [4.64, 8.44, 1.28], [5.6, 1.66, 7.91], [5.72, 1.87, 4.86], [8.83, 10.54, 6.6], [1.73, 10.97, 6.82], [8.56, 2.52, 9.05], [9.37, 5.08, 4.54], [1.2, 2.18, 2.59], [6.07, 11.12, 7.48], [4.04, 11.65, 8.88]], "P": [[6.05, 0.97, 11.14], [1.02, 6.23, 2.79], [5.17, 8.83, 2.6], [3.05, 10.89, 2.9], [5.38, 0.3, 8.48], [0.17, 6.36, 8.83]], "Si": [[6.53, 3.13, 4.2], [10.06, 9.43, 11.27], [9.39, 7.84, 8.91], [1.01, 9.03, 10.12], [8.1, 2.98, 10.47], [0.26, 10.8, 7.54], [10.08, 10.13, 5.52], [3.04, 11.1, 5.96], [8.83, 6.76, 11.59], [4.21, 2.06, 5.48], [4.77, 4.14, 1.94], [8.15, 9.05, 6.4], [9.93, 4.22, 0.77], [6.23, 5.44, 11.32], [3.77, 6.46, 3.92], [5.44, 9.63, 7.05], [4.99, 4.79, 6.16], [0.12, 3.41, 2.66], [9.31, 3.8, 3.68], [2.81, 2.05, 2.72]]}}, "density": {"method": "The volume that VASP's r²SCAN+rVV10 gave after the learned potential's quench.", "known_error": "It was 4% from the measured density (root mean square) in 45 oxide glasses and dense films.", "g_per_cm3": 2.25}, "thermal_conductivity": {"method": "Calculated by the harmonic theory of Allen and Feldman, in r²SCAN+rVV10 without spin, by our plane-wave PAW DFT code. That relaxed the cell's atoms again at its volume, to 0.003 eV/Å, and found its force constants by perturbation theory, at 500 eV and Γ. They were interpolated to 4×4×4 wavevectors, with the long-ranged forces of the Born charges. A mode's diffusivity sums its couplings to the others by the heat flux, and we gave that sum's delta function a Gaussian's standard deviation of 1.3 meV, which is four spacings of the lower half of the modes. The modes have Bose–Einstein statistics, and the structure is frozen at every temperature. Anharmonicity, the long free paths of sound waves, any electrons' heat and a film's interfaces are left out.", "known_error": "It usually reads low, and it failed its check on films. For about 55 bulk oxide glasses at room temperature, it gave a median 0.8 of the measured value, and 0.65 to 1.1 for eight in ten. About a quarter of those were measured as diffusivities, which we multiplied by our own heat capacities. For 19 oxide and nitride films the median was 0.8 too, but that range was 0.5 to 1.6, and it predicted the changes between one laboratory's films no better than assuming none. In–Zn and In–Ga–Zn oxides read 0.45 to 0.75, and no oxide of Hf or Zr could be checked. Other temperatures are nearly unchecked, and the cold values can be much lower still, as Si₃N₄'s was at 100 K.", "at_300_k_w_per_m_k": 0.539, "along_x_y_and_z_at_300_k_w_per_m_k": [0.648, 0.51, 0.46], "by_temperature_w_per_m_k": {"100 K": 0.33, "150 K": 0.413, "200 K": 0.469, "250 K": 0.509, "300 K": 0.539, "400 K": 0.583, "500 K": 0.612, "600 K": 0.631}}, "dielectric_response": {"method": "Perturbation theory in r²SCAN+rVV10 by our DFT code, on a shifted 2×2×2 mesh, with the ions' part from the harmonic modes at Γ. One soft mode can dominate that part in a cell.", "known_error": "These weren't themselves checked against measurements. In 356 oxide cells both constants were a median 2% above those of a method in VASP, whose static constant erred by about 25% against measured oxides. That one was 1.6 to 1.8 times too high for five of nine films with much La or Zr, and only 0.4 to 0.6 of the four highest measured constants, those of Nb₂O₅, SrTa₂O₆, LaLuO₃ and a bismuth borate.", "electronic_dielectric_constant": 2.14, "static_dielectric_constant": 5.36, "mean_born_charges_e": {"K": 1.17, "Na": 1.04, "O": -1.55, "P": 3.17, "Si": 3.04}}, "run_times": ["r²SCAN+rVV10 relaxation, perturbation theory with a field and Allen–Feldman sums in our DFT code (102 atoms): 556 s on 16 vCPUs (AMD EPYC)."]}